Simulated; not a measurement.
{"formula": "Sr4Bi2S", "space_group": "Cmce", "property": "band gap", "method": {"name": "HSE06, without phonons or spin–orbit coupling, but for the values that name the coupling", "program": "dft", "known_error": "In our tests on 56 compounds of Tl, Pb or Bi, HSE06 without spin–orbit coupling missed the measured gap by 0.5 eV on average, and was usually too wide."}, "notes": ["The change that spin–orbit coupling makes to the gap is from HSE06 made self-consistent with it.", "The gap with the coupling is the one to compare with measurement.", "In our tests on 16 gaps under 4 eV, HSE06 with the coupling was 0.2 eV narrower than measured on average, and it can be 1 eV narrower in an ionic crystal.", "The remaining notes are on the crystal's structure and ground state.", "The ground state's two gaps alone don't show whether spin–orbit coupling has inverted the bands."], "caution": "Some of these results are doubtful; see the notes after them.", "structure": {"cell": {"a": 7.555, "b": 16.947, "c": 8.195}, "sites": [["Sr", "8e", 0.25, 0.0196, 0.25], ["Sr", "8f", 0, 0.1776, 0.9238], ["Bi", "8f", 0, 0.1327, 0.5249], ["S", "4a", 0, 0, 0]], "relaxed_in": "r²SCAN+rVV10", "starting_structure": "a calculated one from the Alexandria database"}, "values": {"band_gap_eV": 1.04, "gap_type": "direct", "valence_top_at": "Γ", "conduction_bottom_at": "Γ", "least_direct_gap_eV": 1.04, "band_gap_with_spin_orbit_eV": 0.6, "least_direct_gap_with_spin_orbit_eV": 0.6}, "ground_state": {"method": "r²SCAN+rVV10", "program": "dft", "energy_above_hull_meV_per_atom": 58, "band_gap_eV": 0.98, "band_gap_with_spin_orbit_eV": 0.61, "magnetic_order": "none"}, "notes_on_the_results": {"notes": ["In so narrow a gap the coupling may have inverted the bands, which this calculation doesn't check."]}, "run_times": {"this_property": ["HSE06 single point with band energies (14 atoms, 36 k-points, bands at 4 k-points): 33 s on 32 vCPUs (AMD EPYC).", "HSE06 single point with band energies, 2 runs (14 atoms): 26 s (6 k-points, bands at 5 k-points) and 43 s (3×3×3 k-mesh, bands at 6 k-points) on 16 vCPUs (AMD EPYC).", "HSE06+SOC single point (14 atoms, 3×3×3 k-mesh): 71 s on 32 vCPUs (AMD EPYC).", "Together these used 74 vCPU-minutes."]}}